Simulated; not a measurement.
{"formula": "Lu2Ge2O7", "space_group": "C2/m", "property": "dielectric response", "method": {"name": "r²SCAN perturbation theory, at 0 K", "program": "dft", "known_error": "In our tests against measurements, in r²SCAN, electronic permittivities of main-group and closed-shell compounds were typically 4% too high (65 crystals), and static ones under 20 were 4% off (85, mostly measured at room temperature)."}, "notes": ["The indices and the reflectance, at normal incidence, hold well below the gap and above the vibrations, and the polarisability is by Clausius and Mossotti's relation. A single permittivity is a mean over directions, and the single index and the reflectance follow from the mean electronic permittivity. The principal indices are listed lowest first, and the birefringence is their spread.", "Tensors have x along a and y in the plane of a and b, and a Born tensor is that of the atom at its site's listed position, with a row for each direction of the field. An element's sites are numbered in the structure's order.", "The listed frequencies are harmonic, at Γ and transverse, with each degenerate set given once. Stability away from Γ wasn't calculated.", "The remaining notes are on the crystal's structure and ground state.", "The gap in r²SCAN is typically 20 to 30% too narrow, by our tests."], "structure": {"cell": {"a": 6.862, "b": 8.99, "c": 4.953, "beta": 102.37}, "sites": [["Lu", "4g", 0, 0.3071, 0], ["Ge", "4i", 0.231, 0, 0.4084], ["O", "2c", 0, 0, 0.5], ["O", "4i", 0.4023, 0, 0.7252], ["O", "8j", 0.2398, 0.1606, 0.211]], "relaxed_in": "r²SCAN", "starting_structure": "a calculated one from the Alexandria database"}, "values": {"static_permittivity": 13.6, "electronic_permittivity": 3.33, "ionic_permittivity": 10.3, "refractive_index": 1.82, "principal_refractive_indices": [1.804, 1.823, 1.847], "birefringence": 0.042, "reflectance_below_the_gap": 0.085, "electronic_polarisability_Å3_per_formula_unit": 15.6, "static_permittivity_tensor": [[12.2, 0, 0.9], [0, 18.0, 0], [0.9, 0, 10.6]], "electronic_permittivity_tensor": [[3.41, 0, 0.03], [0, 3.32, 0], [0.03, 0, 3.26]], "born_charges_e": [{"site": "Lu", "mean": 3.68, "tensor": [[3.92, 0, 0.12], [0, 3.78, 0], [0.16, 0, 3.34]]}, {"site": "Ge", "mean": 3.59, "tensor": [[3.89, 0, -0.11], [0, 3.28, 0], [-0.14, 0, 3.61]]}, {"site": "O1", "mean": -2.04, "tensor": [[-3.46, 0, 0.63], [0, -1.23, 0], [0.61, 0, -1.44]]}, {"site": "O2", "mean": -2.13, "tensor": [[-1.73, 0, -0.62], [0, -2.08, 0], [-0.47, 0, -2.59]]}, {"site": "O3", "mean": -2.06, "tensor": [[-2.17, 0.15, 0.15], [0.28, -2.19, 0.76], [0.07, 0.72, -1.82]]}], "infrared_active_frequencies_cm-1": [46, 76, 158, 200, 216, 259, 293, 297, 378, 422, 537, 721, 729, 753, 986], "permittivity_that_each_adds": [3.59, 1.44, 0.12, 0.25, 1.57, 0.08, 0.63, 0.32, 0.67, 0.77, 0.06, 0.35, 0.25, 0.06, 0.07], "other_optical_frequencies_cm-1": [96, 133, 134, 161, 246, 299, 314, 323, 371, 397, 430, 489, 770, 781, 819], "highest_polar_longitudinal_frequency_cm-1": 1029}, "ground_state": {"method": "r²SCAN", "program": "dft", "energy_above_hull_meV_per_atom": 28, "magnetic_order": "none"}, "notes_on_the_results": {"notes": ["Of the 10.3 that the ions add to the mean permittivity, 3.59 comes from the vibration at 46 cm⁻¹ (kinetic energy 87% O), 1.57 from that at 216 cm⁻¹ (66% O and 27% Lu) and 1.44 from that at 76 cm⁻¹ (87% O). The polar vibrations' mean frequency, weighted by what each adds and taken over inverse squares, is 71 cm⁻¹.", "The lowest optical vibration's kinetic energy is 87% O, and the highest one's 95% O.", "The structure's symmetry forbids piezoelectricity.", "The remaining notes are on the crystal's structure and ground state.", "The crystal lies 28 meV per atom above another structure of this formula, one built by analogy with a form of Ho₂Ge₂O₇, in space group Fd-3m.", "Another structure of this formula, a measured one (COD 1563634) in space group P4_12_12, lies 9 meV per atom below the crystal."]}, "run_times": {"this_property": ["r²SCAN DFPT Γ-point phonons, permittivity and Born charges with their ground state (11 atoms, 75 k-points, further k-points of its own for the field's response): 28 s on 16 vCPUs (AMD EPYC)."]}}